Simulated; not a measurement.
{"formula": "CaAu2O4", "space_group": "I4_1/a", "property": "point defect", "of": {"defect": "Tm on Ca's site"}, "method": {"name": "HSE06 supercell at one k-point, with the atoms held where r²SCAN left them after a search in PBEsol, and corrected for its size, with the 4f electrons of Tm held in the core, as many as Tm³⁺ has", "program": "VASP 6.6.1, with our DFT code for the band gap and the permittivities, and pydefect 0.10.1 for the correction", "known_error": "This sort of defect wasn't checked systematically, but donors' levels deeper than 0.1 eV were 0.3 eV from measured ones on average, and anion vacancies' 0.5 eV; any level at which the 4f shell of Tm gains or loses an electron is missing, and so is any charge that needs one."}, "notes": ["Charges from +1 to −1 were calculated, in a supercell of 70 atoms whose images lie 10.1 Å apart. There, at one mean-value k-point, away from Γ, VASP relaxed eight defect structures with PBEsol, and then, with r²SCAN, the best at each charge that the defect held. A relaxation stops, often at its first step in the second functional, once it is predicted to gain under 4 meV more in the first or 8 meV in the second, and that gain is counted. One that runs out of steps may have up to 50 meV left. The size correction (after Kumagai and Oba) uses a static permittivity of 9.5 to 11.8 by axis.", "Only the nearest neighbours are listed, so longer bonds may be left out.", "The remaining notes are on the crystal's structure and ground state.", "The measured crystal that matches it was made under high pressure, and may be only metastable at normal pressure.", "In our tests on compounds of Rh, Ir, Pd, Pt or Au with oxygen or a halogen, the gap in r²SCAN was typically 30 to 50% narrower than HSE06's, which may itself be too wide.", "With spin–orbit coupling a gap in r²SCAN is usually too narrow, so it needn't be nearer the real one than the gap without."], "caution": "Some of these results are doubtful; see the notes after them.", "values": {"host_band_gap_eV": 3.35, "stable_charges": [1, 0], "further_charges_may_be_stable": true, "transition_levels": [{"charges": "+1/0", "above_valence_band_eV": 2.88, "below_conduction_band_eV": 0.47}]}, "structure": {"origin_choice": 2, "cell": {"a": 6.012, "c": 10.07}, "sites": [["Ca", "4a", 0, 0.25, 0.125], ["Au", "8d", 0, 0, 0.5], ["O", "16f", 0.1564, 0.0445, 0.3256]], "relaxed_in": "r²SCAN", "starting_structure": "a measured one from the Crystallography Open Database"}, "ground_state": {"method": "r²SCAN", "program": "our DFT code", "energy_above_hull_meV_per_atom": 0, "magnetic_order": "none"}, "notes_on_the_results": {"notes": ["VASP then ran HSE06 on two of the defect's structures and on the perfect cell, with the atoms held. Those are the states that were stable in r²SCAN or might become so, and the hybrid hasn't tested any other charge. The valence-band top is the perfect cell's highest level, moved by r²SCAN's step from its k-point to the true top, and the gap of 3.4 eV is HSE06's by our DFT code. These values leave out spin–orbit coupling, which narrows the ground state's gap by 0.15 eV.", "As the Fermi level rises through the gap, the defect's charge goes from +1 to 0. (+1/0) lies 2.88 eV above the valence-band top and 0.47 eV below the conduction-band bottom. No negative state was found to be stable in the gap (but no starting structure put a second electron into the first one's distortion).", "Counting from the valence-band top, the study from r²SCAN's energies, in the same gap, has (+1/0) at 2.70 eV. That study's energy at a charge of 0 isn't plain r²SCAN's, whose self-interaction tends to spread a carrier. The trapped electron's energy is taken from its orbital, as calculated in the same structure without that carrier. Not all of that study's levels are settled.", "At a charge of +1, it has 8 O at 2.34 to 2.47 Å, where Ca had 8 O at 2.46 to 2.55 Å. At a charge of 0, with one unpaired electron and 49% of the atoms' spin on one Au, it has 8 O at 2.26 to 2.51 Å, where Ca had 8 O at 2.46 to 2.55 Å.", "With self-interaction taken out, the study in r²SCAN traps an electron 0.65 eV from the conduction-band bottom, at a charge of 0. Methods can differ by half an eV or more on such a carrier, even on one structure.", "The 4f electrons of Tm are held in the core, so any band edge, level or trapping that they would bring is left out. At a charge of −1 the extra electrons spread widely from each of the search's usual starting structures that settled in PBEsol, whose conduction band lies too low. So four distorted starting structures were relaxed again at a k-point where that band lies 0.21 eV higher. None gave a settled structure with those electrons localised in the gap. A DX centre isn't ruled out.", "HSE06 often makes so wide a gap too narrow, by a few tenths of an eV or, in the widest, by over 2 eV, so levels may lie further from one edge or both than is given, and one just inside the true gap may be missed."]}, "run_times": {"this_property": ["Our DFT code, r²SCAN single point (14 atoms, 4×4×4 k-mesh): 8 s on 4 vCPUs (AMD EPYC).", "Our DFT code, HSE06 single point with band energies (14 atoms, 4×4×4 k-mesh, bands at 1 k-point): 33 s on 16 vCPUs (AMD EPYC).", "Our DFT code, r²SCAN single point with band energies (14 atoms, 5×5×5 k-mesh, bands at 4 k-points): 9 s on 4 vCPUs (AMD EPYC).", "Our DFT code, r²SCAN DFPT Γ-point phonons, permittivity and Born charges with their ground state (14 atoms, 75 k-points, further k-points of its own for the field's response): 26 s on 16 vCPUs (AMD EPYC).", "pydefect, finite-size charge corrections, 15 runs: 2 to 3 s each on 4 vCPUs (Intel Xeon), summing to 32 s.", "Its runs, timed or not, include those on the perfect crystal, and the semilocal search for the defect's structures."]}}